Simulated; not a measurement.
{"formula": "ZnNiFe4O8", "space_group": "R3m", "property": "surface energy and band edges", "of": {"face": "(1 0 -1 1)", "terminations": ["Fe, with Zn at 0.57 Å beneath it as cut", "Fe, with 3 O at 0.64 Å beneath it as cut"]}, "method": {"name": "r²SCAN+U (U = 2.4 eV on Ni and 2.5 eV on Fe) on a slab", "program": "dft"}, "notes": ["The cut breaks 13.1 Fe–O (1.90 to 2.07 Å) and 3.3 Zn–O (1.95 Å) bonds per nm², for the two new faces together.", "The slab's two sides differ, so its energy and stress are their means, and any pair of numbers is in the order of the terminations.", "With a U, the d or f electrons at a face may have several states, and no other was sought.", "The slab is bare and stoichiometric. A learned potential (PET-OMat) chose its cut.", "The remaining notes are on the crystal's structure and ground state.", "In our tests on oxides, the gap in r²SCAN with a U missed measured ones by 0.5 eV on average, and was about as often too wide as too narrow.", "r²SCAN+U can choose the wrong magnetic order, or give one to a crystal that really has none."], "caution": "Some of these results are doubtful; see the notes after them.", "values": {"mean_surface_energy_J_per_m2": null, "ionisation_energy_eV": null, "electron_affinity_eV": null}, "structure": {"cell": {"a": 5.959, "c": 14.468}, "sites": [["Zn", "3a", 0, 0, 0], ["Ni", "3a", 0, 0, 0.3774], ["Fe", "3a", 0, 0, 0.7553], ["Fe", "9b", 0.1647, 0.8353, 0.2118], ["O", "3a", 0, 0, 0.136], ["O", "3a", 0, 0, 0.6224], ["O", "9b", 0.1596, 0.8404, 0.4655], ["O", "9b", 0.1783, 0.8217, 0.9555]], "relaxed_in": "r²SCAN+U (U = 2.4 eV on Ni and 2.5 eV on Fe)", "starting_structure": "a calculated one from the Materials Project", "slab": {"atoms": 70, "thickness_A": 24.3, "surface_cell": {"a": 5.92, "b": 5.92, "gamma": 119.6}}}, "ground_state": {"method": "r²SCAN+U", "program": "dft", "energy_above_hull_meV_per_atom": 8, "magnetic_order": "ferrimagnetic"}, "notes_on_the_results": {"notes": ["Those differ slightly, which adds to the error of any difference between the runs, and can by itself fail a check.", "As cut, the slab has an electric field inside, from a polar cut or from charge that passes between its sides, and it wasn't relaxed. Another termination of this face needn't have one. Such a field tilts a slab's levels, and makes its energy depend on its thickness. So its figures are unreliable, and none is given as a value."], "on_the_method": {"known_error": "None applies, since it gives no value."}}, "run_times": {"this_property": ["The learned potential PET-OMat, first guess at the structure, which DFT may not use (14 atoms): 8 s on 4 vCPUs (AMD EPYC).", "The learned potential PET-OMat, screening and relaxations of candidate slabs, 3 runs (at most 96 atoms): from 1.8 min (1 face) to 5.3 min (13 faces) on 16 vCPUs (AMD EPYC), summing to 11 min.", "r²SCAN+U single point, 25 runs (spin-polarised): from 24 s (28 atoms, 40 k-points) to 21 min (84 atoms, 60 k-points, cell with vacuum) on 16 vCPUs (Intel Xeon), summing to 3.0 h.", "r²SCAN+U single point, 3 runs (14 atoms, spin-polarised): from 46 s (80 k-points) to 61 s (96 k-points) on 4 vCPUs (Intel Xeon), summing to 2.6 min.", "r²SCAN+U single point, 6 runs (140 atoms, spin-polarised, cell with vacuum): from 30 min to 71 min (both of those: 49 k-points) on 32 vCPUs (Intel Xeon), summing to 4.7 h.", "r²SCAN+U relaxation in a fixed cell, 5 runs (spin-polarised, cell with vacuum): from 96 s (84 atoms, 4 k-points, 5 steps) to 38 min (140 atoms, 9 k-points, 6 steps) on 16 vCPUs, summing to 69 min.", "r²SCAN+U relaxation in a fixed cell, 3 runs (140 atoms, spin-polarised, cell with vacuum): from 24 min (25 k-points, 3 steps) to 32 min (28 k-points, 8 steps) on 32 vCPUs (Intel Xeon), summing to 80 min.", "r²SCAN+U single point with band energies (140 atoms, 49 k-points, bands at 20 k-points, spin-polarised, cell with vacuum): 41 min on 32 vCPUs (Intel Xeon).", "r²SCAN+U single point with band energies (14 atoms, 4×4×4 k-mesh, bands at 1 k-point, spin-polarised): 20 s on 4 vCPUs (Intel Xeon).", "HSE06 single point with band energies (14 atoms, 4×4×4 k-mesh, bands at 2 k-points, spin-polarised): 89 s on 16 vCPUs (Intel Xeon).", "HSE06 single point (84 atoms, 9 k-points, spin-polarised, cell with vacuum): 39 min on 16 vCPUs (Intel Xeon).", "HSE06 single point, 2 runs (84 atoms, 8 k-points, spin-polarised, cell with vacuum): 16 to 17 min each on 32 vCPUs (Intel Xeon).", "r²SCAN+U relaxation in a fixed cell (84 atoms, 6 k-points, spin-polarised, cell with vacuum, 7 steps): 54 min on 16 vCPUs (Intel Xeon).", "Together these used 328 vCPU-hours.", "These runs were for 6 cuts of its faces together."]}}